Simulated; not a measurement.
{"material": "amorphous Si₉₀B₁₀ oxynitride with 5% N", "nominal_atomic_percent": {"B": 3.45, "N": 3.28, "O": 62.27, "Si": 31.01}, "how_its_cells_were_made": "The learned potential PET-MAD-S 1.6 cooled 6 melts of about 100 atoms (starting temperature 4400 to 4500 K) at 120 K/ps, with its pressure corrected to DFT's, to 45% of their starting temperature, and then to 300 K in a few ps. VASP, in r²SCAN+rVV10 without spin, then relaxed each glass's atoms and volume at 0 K. Springs kept the hot anions from pairing. So fast a quench leaves more disorder than a real glass has, and the composition may really crystallise or unmix.", "caution": "Some of these results are doubtful; see the notes after them.", "cells": 6, "density": {"method": "The volume that VASP's r²SCAN+rVV10 gave after the learned potential's quench.", "known_error": "It was 4% from the measured density (root mean square) in 45 oxide glasses and dense films.", "g_per_cm3": 2.29}, "thermal_conductivity": {"method": "Calculated by the harmonic theory of Allen and Feldman, in r²SCAN+rVV10 without spin, by our plane-wave PAW DFT code. That relaxed each cell's atoms again at its volume, to 0.003 eV/Å, and found its force constants by perturbation theory, at 500 eV and Γ. They were interpolated to 4×4×4 wavevectors, with the long-ranged forces of the Born charges. A mode's diffusivity sums its couplings to the others by the heat flux, and we gave that sum's delta function a Gaussian's standard deviation of 1.5 to 1.6 meV, which is four spacings of the lower half of the modes. The modes have Bose–Einstein statistics, and the structure is frozen at every temperature. Anharmonicity, the long free paths of sound waves, any electrons' heat and a film's interfaces are left out.", "known_error": "It usually reads low, and it failed its check on films. For about 55 bulk oxide glasses at room temperature, it gave a median 0.8 of the measured value, and 0.65 to 1.1 for eight in ten. About a quarter of those were measured as diffusivities, which we multiplied by our own heat capacities. For 19 oxide and nitride films the median was 0.8 too, but that range was 0.5 to 1.6, and it predicted the changes between one laboratory's films no better than assuming none. In–Zn and In–Ga–Zn oxides read 0.45 to 0.75, and no oxide of Hf or Zr could be checked. Other temperatures are nearly unchecked, and the cold values can be much lower still, as Si₃N₄'s was at 100 K.", "numerical_tests": "In tests on three to fourteen oxide cells each, other k-points, a higher cutoff or HSE06 moved the value at 300 K by under 2%. Twice the atoms moved Al₂O₃'s by 2%, and SiO₂'s by −1 ± 8%. VASP's force constants, with our own sum, agreed within 3% in two cells.", "at_300_k_w_per_m_k": 0.964, "its_standard_error_over_the_cells": 0.03, "by_cell_at_300_k_w_per_m_k": {"1": 1.03, "2": 0.961, "3": 0.938, "4": 0.853, "5": 0.951, "6": 1.05}, "thermal_diffusivity_at_300_k_mm2_per_s": 0.569, "by_temperature_w_per_m_k": {"100 K": 0.465, "150 K": 0.656, "200 K": 0.791, "250 K": 0.89, "300 K": 0.964, "400 K": 1.07, "500 K": 1.13, "600 K": 1.17}}, "minimum_thermal_conductivity": {"method": "Cahill and Pohl's formula, for comparison, with the speeds of sound from Voigt's averages of VASP's r²SCAN+rVV10 elastic constants. For those a learned potential proposed how the ions follow a strain.", "known_error": "For about 75 oxides and nitrides, the value at 300 K was a median 1.0 times the measured one, and 0.7 to 1.6 for eight in ten. Such cells' Young's moduli average about a fifth under the measured ones, so the speeds are probably a tenth low.", "longitudinal_and_transverse_speeds_km_per_s": [6.22, 3.72], "at_300_k_w_per_m_k": 1.1, "at_high_temperature_w_per_m_k": 1.3}, "thermodynamics": {"method": "Our harmonic sums over the same r²SCAN+rVV10 modes of our DFT code, at constant volume.", "known_error": "They weren't checked against measurements. They leave out anharmonicity, expansion, the glass transition and the configurational entropy.", "heat_capacity_j_per_g_k": {"100 K": 0.257, "150 K": 0.408, "200 K": 0.537, "250 K": 0.647, "300 K": 0.74, "400 K": 0.885, "500 K": 0.986, "600 K": 1.06}, "vibrational_entropy_at_300_k_j_per_k_and_mole_of_atoms": 13.5, "zero_point_energy_mev_per_atom": 108.0}, "vibrations": {"method": "Our sums over the same harmonic r²SCAN+rVV10 modes and Allen–Feldman diffusivities of our DFT code, with the cells pooled. A participation ratio is 1 where all atoms share a mode's energy equally.", "known_error": "They weren't checked against measurements. In four cells of various glasses, VASP's wavenumbers agreed within about 5 cm⁻¹ (root mean square). So small a cell describes the lowest band poorly, and overstates a localised mode's participation ratio.", "columns": ["per cent of the modes", "their mean diffusivity in mm²/s", "per cent of the conductivity at 300 K", "their mean participation ratio at Γ", "per cent of the infrared intensity at Γ, by the Born charges of every cell"], "by_wavenumber_per_cm": {"0 to 100": [5.6, 0.984, 16.6, 0.47, 0.0], "100 to 200": [10.9, 0.838, 26.4, 0.5, 0.1], "200 to 300": [11.5, 0.688, 21.3, 0.48, 0.6], "300 to 400": [12.9, 0.512, 16.0, 0.48, 3.7], "400 to 500": [11.2, 0.354, 8.4, 0.45, 9.4], "500 to 600": [5.6, 0.295, 2.9, 0.39, 2.4], "600 to 700": [5.5, 0.384, 3.0, 0.32, 2.8], "700 to 800": [6.8, 0.338, 2.6, 0.3, 4.4], "800 to 900": [7.1, 0.17, 1.1, 0.23, 7.4], "900 to 1000": [3.8, 0.077, 0.2, 0.11, 10.5], "1000 to 1100": [7.5, 0.156, 0.6, 0.18, 34.7], "1100 to 1200": [6.9, 0.259, 0.7, 0.21, 13.1], "1200 to 1300": [2.8, 0.207, 0.2, 0.11, 3.7], "1300 to 1400": [1.1, 0.121, 0.0, 0.04, 3.9], "1400 to 1500": [0.8, 0.08, 0.0, 0.03, 3.0], "2000 to 2100": [0.1, 0.006, 0.0, 0.02, 0.4]}}, "dielectric_response": {"method": "Perturbation theory in r²SCAN+rVV10 by our DFT code, on a shifted 2×2×2 mesh, with the ions' part from the harmonic modes at Γ. One soft mode can dominate that part in a cell, so these are medians over every cell.", "known_error": "These weren't themselves checked against measurements. In 356 oxide cells both constants were a median 2% above those of a method in VASP, whose static constant erred by about 25% against measured oxides. That one was 1.6 to 1.8 times too high for five of nine films with much La or Zr, and only 0.4 to 0.6 of the four highest measured constants, those of Nb₂O₅, SrTa₂O₆, LaLuO₃ and a bismuth borate.", "electronic_dielectric_constant": 2.23, "static_dielectric_constant": 4.09, "mean_born_charges_e": {"B": 2.18, "N": -1.9, "O": -1.63, "Si": 3.23}}, "notes_on_the_results": {"caution": ["In these cells, as last relaxed in r²SCAN+rVV10 by our DFT code, boron has only two neighbours within 2 Å at 2 of 20 sites. The learned potential's fast quench often leaves such atoms, which a real glass needn't have. In r²SCAN+rVV10, cells with them typically have a harmonic mode at 1,800 to 2,100 cm⁻¹, which cells without them lack."]}, "run_times": ["r²SCAN+rVV10 relaxation, perturbation theory with a field and Allen–Feldman sums in our DFT code, 6 runs (99 to 101 atoms): 402 to 455 s each on 16 vCPUs (AMD EPYC, Intel Xeon)."]}